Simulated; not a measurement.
{"formula": "AlOF", "space_group": "Pnma", "property": "large polarons", "method": {"name": "r²SCAN, by Fröhlich's model and Feynman's solution of it, from the band masses, the Born charges and the vibrations at Γ", "program": "dft", "known_error": "In our tests on six simple semiconductors and halides, the electrons' coupling lay within 20% of the value that follows from measurements in five (listed by Devreese, arXiv:cond-mat/0004497) and was half of it in CuCl (whose measured phonon we took from memory), and holes, edges of d or f bands and compounds of Pb, Bi or Po weren't tested."}, "notes": ["Masses are in electron masses, at the polar phonons' energy from each band edge, and α is the Fröhlich coupling. The model leaves out short-range forces, which can trap a carrier whatever its α.", "Here k is in the reciprocal vectors of the cell that is given.", "The remaining notes are on the crystal's structure and ground state.", "The gap in r²SCAN is typically 20 to 30% too narrow, by our tests."], "structure": {"cell": {"a": 8.994, "b": 8.518, "c": 4.834}, "sites": [["Al", "4c", 0.0735, 0.25, 0.1205], ["Al", "8d", 0.1329, 0.573, 0.4397], ["O", "4c", 0.2644, 0.25, 0.0423], ["O", "8d", 0.0155, 0.0849, 0.3013], ["F", "4c", 0.4781, 0.25, 0.7034], ["F", "8d", 0.2472, 0.5588, 0.1272]], "relaxed_in": "r²SCAN", "starting_structure": "a calculated one from the Materials Project"}, "values": {"electron_frohlich_coupling": 2.31, "electron_polaron_binding_meV": 201, "electron_polaron_mass_m_e": 0.73, "hole_frohlich_coupling": 6.57, "hole_polaron_binding_meV": null, "hole_polaron_mass_m_e": null, "mean_longitudinal_polar_phonon_meV": 84}, "ground_state": {"method": "r²SCAN", "program": "dft", "energy_above_hull_meV_per_atom": 35, "magnetic_order": "none"}, "notes_on_the_results": {"notes": ["ε∞ is 2.40 and ε₀ is 6.39, and 1/ε∞ − 1/ε₀, as a mean over directions, is 0.260. The longitudinal polar modes that screen most lie between 41 and 116 meV.", "Electrons, at Γ: the conductivity mass is 0.46, and α uses ⟨√m⟩² = 0.46. Summed over the polar modes, α is 2.31, and with a mean phonon of 84 meV the length √(ħ/2mω) is 9.9 Å. The polaron is bound by 201 meV, and its mass is 0.73.", "Holes, at the zone-boundary point k = (0, 0, 0.5): the conductivity mass is 3.2, and α uses ⟨√m⟩² = 3.9, over 2 bands. Summed over the polar modes, α is 6.57, and with a mean phonon of 85 meV the length √(ħ/2mω) is 3.4 Å. The polaron is bound by 639 meV, and its mass is 150. With the band's anisotropy, the coupling is taken to add to the polaron's mass as α = 8.51 would in a round band. The bands' mixing, which is left out, would make the polaron heavier. By direction and band, the masses run from about 1.9 to 19 or more, so one mass stands for them only roughly. The polaron's binding and mass count as no value, since so strongly coupled a carrier may well trap itself and hop, which a large polaron's model doesn't describe."]}, "run_times": {"this_property": ["r²SCAN DFPT Γ-point phonons, permittivity and Born charges with their ground state (36 atoms, 24 k-points, further k-points of its own for the field's response): 50 s on 16 vCPUs (Intel Xeon).", "r²SCAN single point with band energies, 2 runs (36 atoms, 24 k-points, bands at 56 k-points): 10 to 11 s each on 16 vCPUs (Intel Xeon).", "Together these used 19 vCPU-minutes."]}}